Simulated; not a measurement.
{"formula": "KNa3Au2Sb2", "space_group": "Pm", "property": "Bader charges", "method": {"name": "r²SCAN+rVV10, with Bader's analysis of the density", "program": "our DFT code", "known_error": "In our tests on over 100 crystals, our DFT code's and VASP's mean charges of an element differed by 0.01 e in the median, and by about 0.3 e at most, in perchlorates, where our DFT code's match a calculation with all the electrons."}, "notes": ["A Bader charge is not an oxidation state: in a salt it's usually smaller, and in an alloy it also counts how the atoms share the space.", "Our own script averages the atoms' charges, and gives any maximum of the density on a bond between two like atoms of a non-metal or metalloid to those atoms.", "The values leave out spin–orbit coupling.", "The remaining notes are on the crystal's structure and ground state.", "Without spin–orbit coupling, a narrow gap in r²SCAN+rVV10 of a compound of Sb, Te, Hg or Tl can be too wide as well as too narrow.", "With spin–orbit coupling a gap in r²SCAN+rVV10 is usually too narrow, so it needn't be nearer the real one than the gap without."], "structure": {"cell": {"a": 5.863, "b": 5.923, "c": 6.429, "beta": 103.01}, "sites": [["K", "1a", 0, 0, 0], ["Na", "1a", 0.3685, 0, 0.6616], ["Na", "1b", 0.071, 0.5, 0.3189], ["Na", "1b", 0.699, 0.5, 0.6452], ["Au", "2c", 0.5422, 0.2531, 0.1614], ["Sb", "1a", 0.8106, 0, 0.4618], ["Sb", "1b", 0.2622, 0.5, 0.8605]], "relaxed_in": "r²SCAN+rVV10", "starting_structure": "a calculated one from the Open Quantum Materials Database"}, "values": {"mean_charges_e": {"K": 0.73, "Na": 0.82, "Au": -0.69, "Sb": -0.91}, "mean_basin_volumes_Å3": {"K": 20.8, "Na": 11.1, "Au": 34.0, "Sb": 47.7}}, "ground_state": {"method": "r²SCAN+rVV10", "program": "our DFT code", "energy_above_hull_meV_per_atom": 18, "magnetic_order": "none"}, "run_times": {"this_property": ["Our DFT code, r²SCAN+rVV10 single point with Bader charges (8 atoms, 200 k-points): 49 s on 4 vCPUs (Intel Xeon)."]}}